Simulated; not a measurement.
{"formula": "COS", "space_group": "R3m", "property": "electric field gradients and quadrupole couplings", "method": {"name": "r²SCAN+rVV10", "program": "dft", "known_error": "In our tests on 74 crystals, 83 quadrupole couplings of various elements lay typically 10% from the measured ones, and within 25% four times in five, though small ones can be far off."}, "notes": ["The gradients are for atoms at rest. Vzz is the tensor's principal value of largest size. A coupling is the size of eQVzz/h, for the isotope's tabulated quadrupole moment Q (Stone, IAEA, INDC(NDS)-0833, 2021).", "The remaining notes are on the crystal's structure and ground state.", "In a crystal of molecules, the gap in r²SCAN+rVV10 was typically 35 to 45% narrower than by G₀W₀ in our tests."], "values": {"sites": {"C": {"Vzz_1e21_V_per_m2": -3.91, "asymmetry": 0.0}, "O": {"Vzz_1e21_V_per_m2": 3.44, "asymmetry": 0.0, "Vzz_axis": "along c (towards a neighbouring C)", "isotope": "17O", "quadrupole_coupling_size_MHz": 2.13, "highest_NQR_line_MHz": 0.639}, "S": {"Vzz_1e21_V_per_m2": 16.6, "asymmetry": 0.0, "isotope": "33S", "quadrupole_coupling_size_MHz": 27.9, "highest_NQR_line_MHz": 13.9}}}, "structure": {"cell": {"a": 6.016, "c": 5.821}, "sites": [["C", "3a", 0, 0, 0], ["O", "3a", 0, 0, 0.1992], ["S", "3a", 0, 0, 0.7324]], "relaxed_in": "r²SCAN+rVV10", "starting_structure": "a calculated one from the Materials Project"}, "ground_state": {"method": "r²SCAN+rVV10", "program": "dft", "energy_above_hull_meV_per_atom": 162, "magnetic_order": "none"}, "notes_on_the_results": {"notes": ["By Löwdin's projections, O's p orbital along the axis of Vzz holds 1.54 electrons, and the two across it 1.53 each on average. These counts move charge from anions to cations, so they compare only between sites with like neighbours, and to about 0.03 electron. In our tests an imbalance of under 0.2 electron followed the gradient poorly."]}, "run_times": {"this_property": ["r²SCAN+rVV10 single point with electric field gradients (3 atoms, 686 k-points): 8 s on 4 vCPUs (Intel Xeon).", "r²SCAN+rVV10 single point (3 atoms, 686 k-points): 10 s on 4 vCPUs (Intel Xeon).", "Together these used 72 vCPU-seconds."]}}